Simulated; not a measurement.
{"formula": "BaSr2CaIn4", "space_group": "R-3m", "property": "optical response and colour of a metal", "method": {"name": "r²SCAN", "program": "dft", "known_error": "In our tests on 21 metals, its reflectance near 633 nm missed the measured one by 4 percentage points in the median, but by 19 to 28 in copper, TiN and AuAl₂, and in an earlier test by 38 in VN."}, "notes": ["The spectrum is that of independent particles, without local fields or spin–orbit coupling. The free electrons' damping isn't calculated, but taken as 0.1 eV. The transitions between bands are smeared by 0.1 eV, and their lifetimes, which would smooth peaks and dips, are left out.", "A reflectance is a flat surface's at normal incidence, and the colour is that of its mirror reflection in daylight. They and ε are means over polarisations. The film is free-standing and has that mean ε, and the sunlight is AM1.5G. The sphere is far smaller than the wavelength, and a value for a range is a mean over photon energy. The dip is the lowest clear local minimum from 390 to 750 nm, and its place is only rough.", "The lowest plasmon is taken as the first energy at which ε₁ rises through zero with an ε₂ under 2, or under 5 if that zero is sharp. The strongest peak of energy loss can lie far higher. Over 8 eV ε₁ often grazes zero, so the plasmon can be many eV wide, and another zero could have counted. Its energy hasn't been tested against measurement."], "structure": {"cell": {"a": 5.734, "c": 28.248}, "sites": [["Ba", "3a", 0, 0, 0], ["Sr", "6c", 0, 0, 0.249], ["Ca", "3b", 0, 0, 0.5], ["In", "6c", 0, 0, 0.127], ["In", "6c", 0, 0, 0.3812]], "relaxed_in": "r²SCAN", "starting_structure": "a calculated one from the Alexandria database"}, "values": {"unscreened_plasma_energy_of_free_electrons_eV": 4.11, "polarisation_of_plasmon_and_onset": "none, as they are those of the mean ε", "lowest_plasmon_eV": 9.84, "interband_onset_eV": null, "reflectance_percent": {"450 nm": 61, "550 nm": 61, "633 nm": 65, "650 nm": 66}, "permittivity_at_633_nm": {"ε1": -9.6, "ε2": 13}, "dip_in_reflectance": {"wavelength_nm": 520, "reflectance_percent": 58}, "interband_ε2": {"0.5 eV": 57, "0.75 eV": 23, "1 eV": 17, "1.25 eV": 20, "1.5 eV": 20, "2 eV": 12, "3 eV": 5.2, "5 eV": 4.2}, "plasmonic_quality_−ε1/ε2_at_633_nm": 0.74, "colour_CIELAB": {"L*": 83, "a*": 4, "b*": 0, "C*": 4}, "sunlight_absorbed_by_an_opaque_piece_percent": 34, "daylight_through_a_10_nm_film_percent": 36, "width_of_hyperbolic_range_eV": 0.0, "absorption_of_a_small_sphere_in_water_um2_per_um3": {"400 to 700 nm": 28, "700 to 1350 nm": 6.3}, "mean_interband_ε2_from_800_to_2500_nm": 23}, "ground_state": {"method": "r²SCAN", "program": "dft", "energy_above_hull_meV_per_atom": 55, "magnetic_order": "none"}, "notes_on_the_results": {"notes": ["The free electrons' plasma energy is 4.11 eV (4.1 across c and 4.2 along c). With the transitions between bands, the lowest plasmon lies at 9.84 eV, where the mean ε₁ rises through zero and ε₂, with the free electrons' part, is 0.31.", "Up to 8 eV, the mean ε₂ of the transitions between bands has a local peak of 4.7 at 4.8 eV. It is already over 1 at 0.3 eV, the lowest energy that is looked at, so no onset is given. A clear window, in which it stays under 1 just above the plasmon, is looked for only where the plasmon lies under 5 eV.", "Between 0.5 and 5 eV, a small sphere of it in water absorbs with its most prominent peak at 3.55 eV, where its cross-section for each volume is 94 μm² per μm³ and ε is −2.7 + 3.8i for the polarisation that absorbs most. The sphere's plasmon needs ε₁ near −3.5 and a small ε₂."]}, "run_times": {"this_property": ["r²SCAN single point with independent-particle optics (8 atoms, 256 k-points, 139 bands, k·p interpolation between the k-points): 90 s on 4 vCPUs (AMD EPYC)."]}}